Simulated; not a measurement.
{"formula": "LiPaZrSe4", "space_group": "Imma", "property": "magnetic ground state among collinear orders", "method": {"name": "r²SCAN+rVV10", "program": "dft", "known_error": "On compounds of Ce, Yb and the actinides in our tests, it told rightly whether a magnet has a net moment or is an antiferromagnet in 29 of 41, and gave moments to 30 of 43 that have no magnetic order. Its competing phases and elements may have used any of our builds. Put on one zero, their energies agreed within 0.13 meV per atom in nine of ten, but about one magnetic run in fifty ended in another state."}, "notes": ["The moments are spins alone, and a site's is that within a sphere whose radius is about 0.4 of its atom's shortest bond.", "The values with spin–orbit coupling rest on a further run, with no atom moved and the spins started along c. All the others leave it out.", "The polarisation is averaged over about 0.1 eV.", "Few compounds of Pa have been made, so a missing competing phase is likelier than usual.", "A partly filled 5f shell has several states in r²SCAN, and a calculation can end in one that is up to 0.1 eV per atom above the lowest, with another gap and another ranking of the magnetic orders.", "The moments on protactinium are the spins alone, without the orbital moment, which opposes the spin and is usually as large or larger. The real moments on protactinium, and their order, may be quite different, or they may vanish.", "r²SCAN+rVV10 can give a metal moments that are too large, or that the real one lacks, and can choose the wrong order."], "caution": "Some of these results are doubtful; see the notes after them.", "structure": {"cell": {"a": 7.754, "b": 8.336, "c": 11.252}, "sites": [["Li", "4e", 0, 0.25, 0.6382], ["Pa", "4a", 0, 0, 0], ["Zr", "4c", 0.25, 0.25, 0.25], ["Se", "8h", 0, 0.0184, 0.2528], ["Se", "8i", 0.2512, 0.25, 0.0073]], "relaxed_in": "r²SCAN+rVV10", "starting_structure": "a calculated one from the Alexandria database"}, "values": {"magnetic_order": "ferromagnetic", "kind_of_order_is_decided_in_this_method": true, "net_moment_μB_per_formula_unit": 1.97, "magnetisation_T": 0.13, "site_moments_μB": {"Pa": 1.0, "Zr": 0.41}, "spin_polarisation_at_fermi_level_percent": 80, "with_spin_orbit": {"sizes_of_spin_moments_μB": {"Pa": 0.89, "Zr": 0.42}, "net_spin_moment_μB_per_formula_unit": 1.88}, "without_it_on_the_same_k_points": {"sizes_of_spin_moments_μB": {"Pa": 1.0, "Zr": 0.41}, "net_spin_moment_μB_per_formula_unit": 1.96}, "list_of_orders": [{"order": "parallel spins", "energy_meV_per_magnetic_atom": 0}, {"order": "spins opposed in none of the Zr–Zr pairs at 3.88 Å, 1/4 of the Pa–Zr pairs at 4.00 Å, half of the Pa–Pa pairs at 4.17 Å and half at 6.83 Å", "energy_meV_per_magnetic_atom": 31}, {"order": "spins opposed in all of the Pa–Pa pairs at 4.17 Å and all at 6.83 Å (no moment on Zr)", "energy_meV_per_magnetic_atom": 31}]}, "ground_state": {"method": "r²SCAN+rVV10", "program": "dft", "energy_above_hull_meV_per_atom": 71}, "notes_on_the_results": {"notes": ["By their coarse meshes of k-points, the list's energies can be several meV off.", "This is the lowest state found from 13 collinear starts. The list's distances and energies, per Pa or Zr atom, are from rougher runs with fewer k-points, on the structure relaxed from parallel spins. With the two compared states relaxed and with the full k-points, the best other state lies 7.6 meV per Pa or Zr atom higher. The list leaves out further states, from +32 up.", "The best other state, which lay at +31 meV per Pa or Zr atom in the rougher runs, has relaxed into a structure that differs from the ground state's by a strain of up to 2.3% and shifts of up to 0.08 Å. A start with parallel spins that is relaxed from there reaches no clearly lower form.", "It isn't a half-metal: the minority spin has a gap of 1.80 eV, but the Fermi level lies 0.14 eV above it. r²SCAN puts the filled 5f levels of protactinium too high and the empty ones too low, which can close a gap, and then makes its magnetic order and spin polarisation unreliable.", "Spin–orbit coupling takes the ground state's density of states at the Fermi level from 0.43 to 0.57 per eV per atom."]}}